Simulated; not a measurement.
{"formula": "Au5Zn8", "space_group": "I-43m", "property": "surface energy and work function", "of": {"face": "(1 0 0)", "termination": "half a plane of Au, with 2 Zn at 0.25 Å beneath it as cut"}, "method": {"name": "r²SCAN on a slab", "program": "dft", "known_error": "In our r²SCAN tests, work functions were 0.2 eV too low on average and up to 0.7 (37 faces of 16 crystals), and five elements' mean surface energies within 21% of measurement; compounds' are untested."}, "notes": ["The surface stress is rough: in our test on one face of a metal, it went from 0.8 to 1.9 N/m with the mesh and the thickness.", "The cut leaves half of one plane on each side, and a face that ends in a whole plane can have very different values.", "The slab is bare and stoichiometric. A learned potential (PET-OMat) chose its cut and starting positions, from which r²SCAN relaxed it, with its middle held. A reconstruction may have been missed, and no other thickness was tried.", "The values leave out spin–orbit coupling."], "caution": "Some of these results are doubtful; see the notes after them.", "structure": {"cell": {"a": 9.304}, "sites": [["Au", "8c", 0.1894, 0.1894, 0.1894], ["Au", "12e", 0.3517, 0, 0], ["Zn", "8c", 0.3936, 0.3936, 0.3936], ["Zn", "24g", 0.1836, 0.1836, 0.4735]], "relaxed_in": "r²SCAN", "starting_structure": "a measured one from the Crystallography Open Database", "slab": {"atoms": 78, "thickness_A": 14.0, "surface_cell": {"a": 9.3, "b": 9.3, "gamma": 90.0}}}, "values": {"surface_energy_J_per_m2": 1.02, "work_function_eV": 4.52, "tensile_surface_stress_averaged_over_directions_N_per_m": 1.3, "outer_atoms_move_out_from_slab_middle_A": {"Au": -0.45}}, "ground_state": {"method": "r²SCAN", "program": "dft", "energy_above_hull_meV_per_atom": 26, "magnetic_order": "none"}, "notes_on_the_results": {"notes": ["Relaxing forms new Zn–Zn bonds of 2.64 Å in place of severed ones.", "It moves Zn atoms by up to 1.1 Å, so the values are of a face that has rearranged, and may no longer end as it was cut.", "The cut breaks 37.0 Au–Zn (2.61 to 2.97 Å), 13.9 Zn–Zn (2.74 to 2.80 Å) and 5.8 Au–Au (2.76 to 2.91 Å) bonds per nm², for the two new faces together.", "Another cut of this face gives 1.0 J/m², as the mean of its two sides.", "Another cut of this face gives 0.93 J/m², as the mean of its two sides.", "Another cut of this face gives 0.96 J/m², as the mean of its two sides."]}, "run_times": {"this_property": ["The learned potential PET-OMat, first guess at the structure, which DFT may not use (26 atoms): 12 s on 4 vCPUs (AMD EPYC).", "The learned potential PET-OMat, screening and relaxations of candidate slabs, 5 runs: from 2.3 min (at most 112 atoms, 1 face) to 9.1 min (at most 112 atoms, 5 faces) on 16 vCPUs, summing to 29 min.", "r²SCAN relaxation in a fixed cell, 8 runs (cell with vacuum): from 61 s (52 atoms, 25 k-points, 5 steps) to 4.0 min (78 atoms, 15 k-points, 10 steps) on 16 vCPUs (AMD EPYC), summing to 19 min.", "r²SCAN single point, 11 runs: from 72 s (52 atoms, 49 k-points, cell with vacuum) to 6.0 min (78 atoms, 36 k-points, cell with vacuum) on 16 vCPUs, summing to 34 min.", "Together these used 22 vCPU-hours.", "These runs were for 8 cuts of its faces together."]}}